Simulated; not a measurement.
{"title": "Ge (second layer) + Si (top layer) → Ge (top layer) + Si (second layer), on Si(001)-2×1, strained by −3.0% in its plane", "sort": "direct exchange between the top two layers", "process": "epitaxy on Si from the vapour, or its doping, pretreatment or contamination", "equation": "Ge (second layer) + Si (top layer) → Ge (top layer) + Si (second layer)", "surface": "Si(001)-2×1, strained by −3.0% in its plane: rows of dimers, eight to a cell. It is clean.", "series": [{"series": "direct exchange between the top two layers, as the strain changes (dopant: Ge; crystal: Si; face: (001)-2×1; cover: none)", "what_changes": "the strain", "here": "strained by −3.0% in its plane"}, {"series": "direct exchange between the top two layers, as the dopant changes (crystal: Si; face: (001)-2×1; cover: none; strain: strained by −3.0% in its plane)", "what_changes": "the dopant", "here": "Ge"}, {"series": "direct exchange between the top two layers, as the cover changes (dopant: Ge; crystal: Si; face: (001)-2×1; strain: strained by −3.0% in its plane)", "what_changes": "the cover", "here": "none"}], "method": {"slab": "The slab has 7 atomic layers, and was built, before its strain, at the bulk's r²SCAN+rVV10 lattice constants. Its lowest two layers are held, as is the underside's ending of H. The top's reconstruction and cover were chosen, and weren't tested against others. For this record DFT relaxed all but the 64 held atoms of the slab's 144 (GeSi₁₁₁H₃₂), in a periodic cell of 14.91 by 14.91 Å at 90° (2.22 nm²) that is 22.5 Å high.", "dft": "Plane-wave PAW DFT in our DFT code, with a cutoff of 510 eV (around which the plane waves fade out), the single k-point (0.25, 0.25), Gaussian smearing of 0.02 eV and a dipole correction. Structures were converged on r²SCAN+rVV10's own forces, to 0.03 eV/Å unless a doubt says otherwise, by our optimiser, in which a learned potential only chooses the next point. Each energy is then a single point with a search for lower electronic states, magnetic ones included. The values in HSE06-D3(BJ), rev-vdW-DF2 and RPBE are such single points on r²SCAN+rVV10's structures, and not those methods' own minima or saddles. RPBE has no dispersion term, so can put a state that dispersion binds, as it does a large adsorbed molecule, far too high.", "search": "Paths were searched with the potential PET-MAD (PET-MAD-S 1.6, learned from r²SCAN without spin), with D3(BJ) added. It relaxed 32 chains of images to 2 given ends, and found 31 paths, repeats included. 2 of the lowest paths were then tried in DFT. The record gives one that runs downhill from the gas if there is one, and otherwise the lowest, preferring those without side reactions. Each saddle has a negative curvature in DFT, and was followed down on both sides. A lower path, or another reaction altogether, may exist.", "zero_point_terms": "They are harmonic, from the vibrations of 7 atoms at and around the reacting bonds, with all the others held. Each is for r²SCAN+rVV10's own states, and needn't suit a method whose value is between others.", "warnings": "The optimiser's points go through the program's interface for dynamics, which can warn of a trajectory's energy whenever the search jumps to an unrelated structure. A real change of electronic state at a given structure shows against its single point, and is then listed as a doubt."}, "known_errors": ["This sort of step hasn't been checked against measurements. Where 17 of our saddles' energies from the gas were set against experiments, mostly for small molecules on silicon and metals, r²SCAN+rVV10 was off by 0.38 eV on average (70% of their mean size), and too low in 16. On the same structures the error was 0.30 eV (55%) in rev-vdW-DF2, 0.28 eV (51%) in RPBE.", "In 94 random steps of this kind, a second search with two to four times the tries found a path more than 0.1 eV lower, or one with no barrier, in 6, where barriers averaged 1.0 eV. Six slower ones hadn't ended, and neither search can find a mechanism that wasn't among its routes.", "On our structures, mostly of non-metals, VASP's single points repeated 133 of r²SCAN+rVV10's barriers to 0.008 eV on average (1% of their mean size), and 159 reaction energies to 0.012 eV (1%). A finer k-mesh moved such values by under 0.01 eV on average (under 1%), and by 0.17 eV at most.", "Energies are electronic ones, extrapolated to no smearing, with no zero-point, thermal or entropy terms and no spin–orbit coupling. They hold for this slab and coverage, and the slab's size wasn't varied for this case."], "doubts": ["Some of these results are doubtful; see the notes after them."], "reacting_bonds": {"site_and_mechanism": "the two bonded atoms swap places directly, with no adatom or vacancy to help"}, "outcome": "4 saddles were found on the path.", "values": [{"quantity": "barrier", "definition": "The energy of saddle 3 less that of the surface before the step. It's the path's largest rise from a minimum to a later saddle. In HSE06-D3(BJ), another of the path's saddles or minima gives a larger value, which is the one given.", "eV": {"r²SCAN+rVV10": 1.42, "HSE06-D3(BJ)": 1.61, "rev-vdW-DF2": 1.11, "RPBE": 1.09}, "agreement": "The slab's 3 methods with dispersion span 0.50 eV, or 35% of r²SCAN+rVV10's value.", "zero_point_term_to_add_eV": {"r²SCAN+rVV10": -0.05}}, {"quantity": "reverse barrier", "definition": "The energy of saddle 3 less that of the path's end. It's the largest such rise on the way back from the path's end. In HSE06-D3(BJ), another of the path's saddles or minima gives a larger value, which is the one given.", "eV": {"r²SCAN+rVV10": 1.79, "HSE06-D3(BJ)": 1.97, "rev-vdW-DF2": 1.52, "RPBE": 1.53}, "agreement": "The slab's 3 methods with dispersion span 0.45 eV, or 25% of r²SCAN+rVV10's value.", "zero_point_term_to_add_eV": {"r²SCAN+rVV10": -0.05}}, {"quantity": "reaction energy", "definition": "The energy of the path's end less that of the surface before the step. It's negative where the step releases energy. The product is the minimum in which this path ends, and may not be the lowest.", "eV": {"r²SCAN+rVV10": -0.37, "HSE06-D3(BJ)": -0.36, "rev-vdW-DF2": -0.41, "RPBE": -0.44}, "agreement": "The slab's 3 methods with dispersion agree on the sign, and span 0.05 eV, or 14% of r²SCAN+rVV10's value. RPBE, without dispersion, has the same sign as r²SCAN+rVV10.", "zero_point_term_to_add_eV": {"r²SCAN+rVV10": 0.0}}], "rate_constants": {"about": "log₁₀ of rates in s⁻¹ over one saddle at one site, by harmonic transition-state theory. Each takes its method's energies, and r²SCAN+rVV10's quantum vibrations of the atoms that the zero-point terms cover, with those under 50 cm⁻¹ raised to that. The spread is that of the methods with dispersion. It isn't the whole error, since tunnelling, other paths, anharmonic motion and the other atoms' entropy are left out. None is given where a barrier is too low for the theory, or from a molecule that the method binds by under 3kT. They haven't been checked against measurements, and aren't rates of growth or etching.", "tables": [{"of": "From the surface before the step over saddle 3. In HSE06-D3(BJ) another saddle or minimum gives a larger rise, so there the step is probably slower.", "rates": [{"celsius": 400, "log10_per_second": {"r²SCAN+rVV10": 3.1, "HSE06-D3(BJ)": 2.5, "rev-vdW-DF2": 5.4, "RPBE": 5.6}, "spread_in_decades": 2.9}, {"celsius": 600, "log10_per_second": {"r²SCAN+rVV10": 5.5, "HSE06-D3(BJ)": 5.0, "rev-vdW-DF2": 7.3, "RPBE": 7.4}, "spread_in_decades": 2.3}, {"celsius": 800, "log10_per_second": {"r²SCAN+rVV10": 7.1, "HSE06-D3(BJ)": 6.7, "rev-vdW-DF2": 8.5, "RPBE": 8.6}, "spread_in_decades": 1.8}, {"celsius": 1000, "log10_per_second": {"r²SCAN+rVV10": 8.1, "HSE06-D3(BJ)": 7.8, "rev-vdW-DF2": 9.3, "RPBE": 9.4}, "spread_in_decades": 1.5}]}, {"of": "Backwards from the path's end over saddle 3. In HSE06-D3(BJ) another saddle or minimum gives a larger rise, so there the step is probably slower.", "rates": [{"celsius": 400, "log10_per_second": {"r²SCAN+rVV10": 0.3, "HSE06-D3(BJ)": -0.2, "rev-vdW-DF2": 2.4, "RPBE": 2.3}, "spread_in_decades": 2.6}, {"celsius": 600, "log10_per_second": {"r²SCAN+rVV10": 3.4, "HSE06-D3(BJ)": 3.0, "rev-vdW-DF2": 4.9, "RPBE": 4.9}, "spread_in_decades": 1.9}, {"celsius": 800, "log10_per_second": {"r²SCAN+rVV10": 5.3, "HSE06-D3(BJ)": 5.0, "rev-vdW-DF2": 6.6, "RPBE": 6.5}, "spread_in_decades": 1.6}, {"celsius": 1000, "log10_per_second": {"r²SCAN+rVV10": 6.6, "HSE06-D3(BJ)": 6.3, "rev-vdW-DF2": 7.7, "RPBE": 7.7}, "spread_in_decades": 1.4}]}]}, "notes": ["HSE06-D3(BJ)'s values are less sure, since the program warned of the surface before the step, saddle 1, saddle 2, saddle 3, saddle 4 and the path's end (dispersion reference change, gap may close)."], "states": {"about": "All of these are r²SCAN+rVV10's, unless a key names another method. An atom's number is its place in the cell, and a bonded neighbour is any atom within about 1.3 times the sum of the covalent radii, which at a saddle can be a mere contact. Energies count from the surface before the step, with any arriving gas far away. An imaginary wavenumber is from DFT's curvature along a direction that the optimiser's model gave, so its size is a lower limit. Bader's charges are left out where their basins were doubtful, and on a slab with covalent bonds between like atoms, where their signs can mislead. Löwdin's are on another scale, and are too positive by the electrons that their orbitals miss, as their mean shows. Atoms' moments are Hirshfeld's. A slab's gap and edges are those of the whole thin slab at its k-points, surface states and underside included, so they aren't the material's own. Those points omit Γ, so they can overstate even the slab's gap, and serve only to compare states. The dipole is the whole cell's, and is positive where its positive end is on top.", "in_order": [{"state": "the surface before the step", "is": "a minimum", "energy_eV": 0.0, "bonded_neighbours_Å": {"Si7": "Si8 2.34, Si19 2.37, Ge23 2.42", "Ge23": "Si11 2.34, Si38 2.38, Si39 2.42, Si7 2.42"}, "loewdin_charges_e": {"Si7": -0.09, "Ge23": -0.07, "mean of all atoms": 0.04}, "gap_eV": {"r²SCAN+rVV10": 0.89, "HSE06-D3(BJ)": 1.29}, "band_edges_from_the_vacuum_eV": {"r²SCAN+rVV10": {"highest_filled": -5.46, "lowest_empty": -4.57}, "HSE06-D3(BJ)": {"highest_filled": -5.64, "lowest_empty": -4.35}}, "dipole_e_Å": -0.28}, {"state": "the path's start", "is": "a minimum", "energy_eV": 0.0}, {"state": "saddle 1", "is": "a saddle", "energy_eV": 0.3, "imaginary_wavenumber_per_cm": 183, "bonded_neighbours_Å": {"Si7": "Si8 2.27, Si19 2.30, Ge23 2.34", "Ge23": "Si11 2.33, Si7 2.34, Si38 2.38, Si39 2.44"}, "loewdin_charges_e": {"Si7": 0.15, "Ge23": -0.1, "mean of all atoms": 0.04}, "moments_muB": {"cell": 0.0, "Si8": -0.34, "Si7": 0.3}, "gap_eV": {"r²SCAN+rVV10": 0.57, "HSE06-D3(BJ)": 0.87}, "dipole_e_Å": -0.26}, {"state": "intermediate 1", "is": "a minimum", "energy_eV": 0.18}, {"state": "saddle 2", "is": "a saddle", "energy_eV": 1.15, "imaginary_wavenumber_per_cm": 88, "bonded_neighbours_Å": {"Si7": "Si8 2.26, Si19 2.30, Si39 2.51, Ge23 2.35", "Ge23": "Si11 2.34, Si7 2.35, Si38 2.46"}, "loewdin_charges_e": {"Si7": 0.1, "Ge23": -0.11, "mean of all atoms": 0.04}, "gap_eV": {"r²SCAN+rVV10": 0.41, "HSE06-D3(BJ)": 0.7}, "dipole_e_Å": -0.23, "other_bonds_since_the_reactants": "Si7–Si39 formed, and Ge23–Si39 parted"}, {"state": "intermediate 2", "is": "a minimum", "energy_eV": 0.99, "other_bonds_since_the_reactants": "Si7–Si39 formed, and Ge23–Si39 parted"}, {"state": "saddle 3", "is": "a saddle", "energy_eV": 1.42, "imaginary_wavenumber_per_cm": 84, "bonded_neighbours_Å": {"Si7": "Ge23 2.39, Si39 2.39, Si19 2.44, Si38 2.55, Si8 2.62, Si11 2.93", "Ge23": "Si7 2.39, Si11 2.41"}, "loewdin_charges_e": {"Si7": 0.1, "Ge23": 0.1, "mean of all atoms": 0.04}, "gap_eV": {"r²SCAN+rVV10": 0.61, "HSE06-D3(BJ)": 0.95}, "dipole_e_Å": -0.19, "other_bonds_since_the_reactants": "Si7–Si11, Si7–Si38 and Si7–Si39 formed, and Ge23–Si38 and Ge23–Si39 parted"}, {"state": "intermediate 3", "is": "a minimum", "energy_eV": 0.67, "other_bonds_since_the_reactants": "Si7–Si38, Si7–Si39 and Si8–Ge23 formed, and Ge23–Si38 and Ge23–Si39 parted"}, {"state": "saddle 4", "is": "a saddle", "energy_eV": 1.36, "imaginary_wavenumber_per_cm": 114, "bonded_neighbours_Å": {"Si7": "Si39 2.27, Si38 2.32, Si11 2.45, Ge23 2.52", "Ge23": "Si7 2.52, Si8 2.52, Si11 2.70"}, "loewdin_charges_e": {"Si7": 0.12, "Ge23": -0.03, "mean of all atoms": 0.04}, "gap_eV": {"r²SCAN+rVV10": 0.3, "HSE06-D3(BJ)": 0.5}, "dipole_e_Å": -0.31, "other_bonds_since_the_reactants": "Si7–Si11, Si7–Si38, Si7–Si39 and Si8–Ge23 formed, and Si7–Si8, Si7–Si19, Ge23–Si38 and Ge23–Si39 parted"}, {"state": "the path's end", "is": "a minimum", "energy_eV": -0.37, "bonded_neighbours_Å": {"Si7": "Si11 2.30, Si38 2.35, Si39 2.36, Ge23 2.45", "Ge23": "Si8 2.44, Si19 2.44, Si7 2.45"}, "loewdin_charges_e": {"Si7": 0.04, "Ge23": -0.15, "mean of all atoms": 0.04}, "gap_eV": {"r²SCAN+rVV10": 0.88, "HSE06-D3(BJ)": 1.29}, "dipole_e_Å": -0.25, "other_bonds_since_the_reactants": "Si7–Si11, Si7–Si38, Si7–Si39, Si8–Ge23 and Si19–Ge23 formed, and Si7–Si8, Si7–Si19, Si11–Ge23, Ge23–Si38 and Ge23–Si39 parted"}]}, "structures": {"about": "Positions in Å of the reacting groups and the atoms that hold them, with the vacuum along +z. The slab is periodic in its plane, so two bonded atoms may be printed a cell apart. The minima and saddles are r²SCAN+rVV10's.", "the path's start": "Si7 8.01 3.70 15.56; Si8 10.21 3.70 14.73; Si11 8.47 7.50 14.75; Si19 7.55 1.99 13.99; Ge23 7.51 5.50 14.01; Si38 5.55 5.60 12.66; Si39 9.33 5.59 12.42", "saddle 1": "Si7 8.45 3.69 14.93; Si8 10.71 3.73 15.20; Si11 8.56 7.54 14.78; Si19 7.54 1.83 13.94; Ge23 7.49 5.61 13.99; Si38 5.54 5.60 12.64; Si39 9.37 5.61 12.44", "saddle 2": "Si7 8.23 4.03 14.50; Si8 10.46 3.90 14.79; Si11 8.54 7.56 14.77; Si19 7.50 1.95 13.83; Ge23 6.86 5.92 14.79; Si38 5.57 5.68 12.71; Si39 9.34 5.34 12.65", "saddle 3": "Si7 7.70 4.60 14.09; Si8 10.13 3.97 14.85; Si11 8.33 7.34 14.90; Si19 7.41 2.20 13.80; Ge23 6.66 5.88 15.83; Si38 5.72 5.50 12.76; Si39 9.36 5.48 12.62", "saddle 4": "Si7 7.63 5.52 13.69; Si8 10.15 3.98 14.78; Si11 8.29 7.13 15.41; Si19 7.49 2.24 13.99; Ge23 7.98 4.51 15.97; Si38 5.58 5.58 12.62; Si39 9.49 5.49 12.39", "the path's end": "Si7 7.54 5.48 13.98; Si8 10.22 3.71 14.74; Si11 8.44 7.46 14.71; Si19 7.54 1.98 13.98; Ge23 7.96 3.73 15.64; Si38 5.59 5.60 12.67; Si39 9.32 5.58 12.43"}, "notes_on_the_results": {"doubts": ["In at least one state a bare dimer is flat, with opposed spins, where the clean face's are buckled. "]}, "run_times": ["r²SCAN+rVV10 relaxation in our DFT code, with the learned potential PET-MAD choosing the steps, 5 runs (144 atoms): 45 to 79 s each on 16 vCPUs (AMD EPYC).", "r²SCAN+rVV10 single point in our DFT code, with a search for lower electronic states, 25 runs (144 atoms): 119 to 485 s each on 16 vCPUs (AMD EPYC, Intel Xeon).", "search for the step's paths with the learned potential PET-MAD and D3(BJ) (144 atoms): 5,715 s on 16 vCPUs (AMD EPYC).", "r²SCAN+rVV10 search for saddles and their ends in our DFT code, with the learned potential PET-MAD choosing the steps, 2 runs (144 atoms): 4,297 to 8,487 s each on 16 vCPUs (AMD EPYC).", "rev-vdW-DF2 single point in our DFT code, with a search for lower electronic states (144 atoms): 87 s on 16 vCPUs (AMD EPYC).", "RPBE single point in our DFT code, with a search for lower electronic states (144 atoms): 67 s on 16 vCPUs (AMD EPYC).", "HSE06-D3(BJ) single point in our DFT code, with a search for lower electronic states (144 atoms): 20 s on one H200.", "rev-vdW-DF2 single points on 5 structures in our DFT code, with a search for lower electronic states (144 atoms): 574 s on 16 vCPUs (AMD EPYC).", "RPBE single points on 5 structures in our DFT code, with a search for lower electronic states (144 atoms): 536 s on 16 vCPUs (AMD EPYC).", "HSE06-D3(BJ) single points on 5 structures in our DFT code, with a search for lower electronic states (144 atoms): 117 s on one H200.", "r²SCAN+rVV10 force constants by finite differences in our DFT code, 6 runs (144 atoms): 448 to 3,765 s each on 16 vCPUs (AMD EPYC, Intel Xeon)."]}